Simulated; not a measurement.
{"formula": "Ag4RhF7", "space_group": "F-43m", "property": "surface energy and band edges", "of": {"face": "(2 1 0)", "terminations": ["F, with F at 0.89 Å, Ag at 1.06 Å, Ag at 1.30 Å and RhF2 at 1.78 Å beneath it as cut", "F, with F at 0.71 Å, F at 0.89 Å, Ag at 1.06 Å, Ag at 1.30 Å and RhF2 at 1.78 Å beneath it as cut"]}, "method": {"name": "r²SCAN on a slab", "program": "dft"}, "notes": ["The cut isn't flat, but goes round some atoms.", "The cut breaks 11.7 Ag–F (2.30 to 2.32 Å) bonds per nm², for the two new faces together.", "The slab's two sides differ, so its energy and stress are their means, and any pair of numbers is in the order of the terminations.", "The slab is bare and stoichiometric. A learned potential (PET-OMat) chose its cut and starting positions, from which r²SCAN relaxed it, with its middle held.", "The remaining notes are on the crystal's structure and ground state.", "r²SCAN puts Cu's and Ag's filled d levels too high, so such a compound's gap is typically 1 to 2 eV too narrow, and can close."], "caution": "Some of these results are doubtful; see the notes after them.", "structure": {"cell": {"a": 9.595}, "sites": [["Ag", "16e", 0.3894, 0.3894, 0.3894], ["Rh", "4a", 0, 0, 0], ["F", "4c", 0.25, 0.25, 0.25], ["F", "24f", 0.2072, 0, 0]], "relaxed_in": "r²SCAN", "starting_structure": "a calculated one, made by putting other elements into a structure from the Materials Project or the Crystallography Open Database and relaxing it with the learned potential PET-OMat", "slab": {"atoms": 60, "thickness_A": 10.7, "surface_cell": {"a": 9.6, "b": 11.75, "gamma": 114.1}}}, "values": {"mean_surface_energy_J_per_m2": null, "ionisation_energy_eV": null, "electron_affinity_eV": null}, "ground_state": {"method": "r²SCAN", "program": "dft", "energy_above_hull_meV_per_atom": 108, "magnetic_order": "none"}, "notes_on_the_results": {"notes": ["More than 3.5 Å below the face, neighbouring atoms move 1.2 Å against each other as the slab relaxes, so it may no longer be a piece of this crystal. So its figures are unreliable, and none is given as a value."], "on_the_method": {"known_error": "None applies, since it gives no value."}}, "run_times": {"this_property": ["The learned potential PET-OMat, first guess at the structure, which DFT may not use (12 atoms): 13 s on 4 vCPUs (Intel Xeon).", "The learned potential PET-OMat, screening and relaxations of candidate slabs, 4 runs (at most 128 atoms): from 3.3 min (1 face) to 10 min (8 faces) on 16 vCPUs, summing to 24 min.", "r²SCAN relaxation in a fixed cell, 10 runs (cell with vacuum): from 45 s (36 atoms, 12 k-points, 7 steps) to 33 min (192 atoms, 8 k-points, 25 steps) on 16 vCPUs (AMD EPYC), summing to 70 min.", "r²SCAN single point, 22 runs: from 7 s (12 atoms, 160 k-points) to 12 min (192 atoms, 18 k-points, cell with vacuum) on 16 vCPUs, summing to 61 min.", "r²SCAN single point, 5 runs: from 31 s (12 atoms, 150 k-points) to 4.8 min (12 atoms, 960 k-points) on 4 vCPUs (Intel Xeon), summing to 10 min.", "r²SCAN single point with band energies, 2 runs (bands at 14 k-points, cell with vacuum): 97 s (60 atoms, 15 k-points) and 3.2 min (72 atoms, 40 k-points) on 16 vCPUs.", "r²SCAN single point with band energies (192 atoms, 18 k-points, bands at 9 k-points, cell with vacuum): 10 min on 32 vCPUs (AMD EPYC).", "r²SCAN single point with band energies, 2 runs (12 atoms, bands at 1 k-point): 12 s (4×4×4 k-mesh) and 13 s (5×5×5 k-mesh) on 4 vCPUs (Intel Xeon).", "HSE06 single point (12 atoms, 4×4×4 k-mesh): 20 s on 16 vCPUs (AMD EPYC).", "Together these used 49 vCPU-hours.", "These runs were for 7 cuts of its faces together."]}}